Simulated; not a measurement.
{"subject": "Diffusion of one Sn adatom on Rh(100)", "series": ["Adatoms on Rh(100), in which the adatom changes", "Sn adatoms on metals' fcc (100) faces, in which the substrate's metal changes"], "substrate": "The cell has Rh₈₀ and one adatom, in 10.71 × 10.71 Å at 90°, and is 23.1 Å high. It was cut from the fcc crystal (a = 3.788 Å in r²SCAN+rVV10), with close-packed rows along x, and its lowest 32 atoms are held. The clean slab was relaxed in each semilocal method, also from one random shake, which found nothing lower by over 0.02 eV. No other reconstruction was tried, whatever the real face does.", "method": {"r²SCAN+rVV10": "Plane-wave PAW in the DFT code, with a cutoff of 450 eV (the middle of a smooth one), 3 × 3 k-points centred on Γ, Gaussian smearing of 0.15 eV extrapolated to zero, and a dipole correction. Sites and saddles were run without spin, unless a test of each found a lower magnetic state. Each site and saddle is converged to 0.03 eV/Å on DFT's own forces, and each saddle's DFT curvature along its path is negative or nearly zero, unless a doubt says otherwise. Forces had an SCF tolerance of 1e-6 eV an atom, which is looser than the default. Each energy had the default, and the program's search for lower electronic states.", "PBEsol": "Converged in the same way at its own lattice constant (-0.2%), with a cutoff of 420 eV. Its points began at r²SCAN+rVV10's, and it had no search of its own for other sites or paths.", "RPBE": "Converged in the same way at its own lattice constant (+1.7%), with a cutoff of 420 eV. Its points began at r²SCAN+rVV10's, and it had no search of its own for other sites or paths.", "search": "The learned potential PET-MAD-S v1.6.0, corrected to this case's 10 r²SCAN+rVV10 points, proposed the structures. From 5 unlike places it found 1 site and traced 1 path between sites, and 2 exchanges with one surface atom, of which DFT followed the lowest if it came within about 0.6 eV of the hops. Every energy here is DFT's, but which sites a saddle joins, and the stability of each point in other directions, rest on that corrected potential. An exchange that DFT didn't follow can still end far below the adatom's lowest site.", "left_out": "The energies have no zero-point or thermal part, and no spin–orbit coupling. The cell is neutral, and the surface has no defects but those named."}, "known_errors": ["Against 87 measured barriers on flat faces, mostly of metals, r²SCAN+rVV10's median error is 26% (0.08 eV), more often too high than too low, which misses our mark of 20%. Between cases that share an adatom or a substrate and differ by over 0.1 eV, it has the right order in 169 of 186 pairs, with a mean error of 47% of the mean difference. The measurements have errors too, and those of different laboratories sometimes differ severalfold. On the 67 that all three have, the median errors are 25% in r²SCAN+rVV10, 26% in PBEsol and 19% in RPBE.", "Against 26 measured adsorption energies of metal atoms, nearly all on metals, r²SCAN+rVV10's median error is 26% (0.53 eV; always guessing the measured median gives 15%), and it binds too strongly in 21. That misses our mark of 10%.", "A harder search from other starts, begun on another potential, was made for 24 random cases of this sort. It changed none of 31 barriers by over 0.03 eV, and 2 more had a value in only one of the searches. Rearranged structures are only met by chance, and it met one over 0.1 eV below the usual search's lowest in 1 of those cases. In one its lowest site was 1.6 eV (20%) higher.", "In 15 random cases on flat metals, two more layers with a finer k-mesh and more vacuum changed barriers by a mean of 0.01 eV (2% of their mean size) and at most 0.03 eV, and adsorption energies by a mean of 0.04 eV (1% or less of their mean size) and at most 0.14 eV. In 1 case the larger cell gave no barrier. In one more the two cells' lowest sites were unlike structures, 2.8 eV apart.", "In 11 random cases on flat metals, a wider cell changed barriers by a mean of 0.01 eV (3% of their mean size) and at most 0.07 eV, and adsorption energies by a mean of 0.04 eV (1% of their mean size) and at most 0.11 eV. In one more the two cells' lowest sites were unlike structures, 1.1 eV apart."], "meanings": "An adsorption energy is from the clean slab and the free atom, and is negative where the atom binds. A barrier for hopping is the highest saddle on the lowest route that was found from the adatom's lowest site to a copy of it, less that site's energy. A structure counts as rearranged, and not as a site, if an atom of the slab has left its place, or if the adatom lies over 2 Å below where it would touch the slab from above (by covalent radii).", "doubts": ["Some of these results are doubtful; see the notes after them."], "energies_eV": {"barrier for hopping, in the easiest direction": {"r²SCAN+rVV10": 0.753, "PBEsol": 0.745, "RPBE": 0.625}, "adsorption energy": {"r²SCAN+rVV10": -5.581, "PBEsol": -5.622, "RPBE": -4.583}}, "agreement_between_methods": ["The barrier for hopping spans 0.128 eV among these 3 methods, or 18% of their mean size.", "The adsorption energy spans 1.039 eV among these 3 methods, or 20% of their mean size.", "They agree on the sign of each energy that more than one of them gives."], "rates_per_second": {"about": "At 25, 100, 250 and 400 °C, for crossing one copy of that saddle from the site that its barrier counts from, by transition-state theory with no tunnelling or recrossing. Every method takes r²SCAN+rVV10's prefactors, which treat the adatom alone, on a held slab, as a quantum harmonic oscillator. The prefactors haven't been checked against measurements, and an error of 0.1 eV in a barrier changes a rate 49-fold at 25 °C and 5.6-fold at 400 °C.", "hopping, in the easiest direction": {"prefactor": "2.8e12, 2.8e12, 2.8e12, 2.8e12 (from vibrations of 2.9, 2.9 and 4.2 THz at the site, and 2.6 and 4.9 THz across the saddle)", "r²SCAN+rVV10": "5.2e-1, 1.9e2, 1.5e5, 6.3e6", "PBEsol": "7.0e-1, 2.4e2, 1.8e5, 7.3e6", "RPBE": "7.5e1, 1.0e4, 2.6e6, 5.8e7", "fastest_over_slowest": "1.5e2, 54, 17, 9.1"}}, "routes_in_r²SCAN+rVV10": {"barrier for hopping, in the easiest direction": "Routes of this height span the whole plane. On the corrected potential one of them has 1 move, of 2.7 Å, and advances by (0.0, 2.7) Å."}, "sites_and_saddles_in_r²SCAN+rVV10": {"lowest site": {"place": "a fourfold hollow", "nearest_neighbours_A": "4 Rh at 2.67", "height_over_the_clean_slab's_outermost_atom_A": 1.88, "most_displaced_atom_of_the_slab": "Rh, by 0.05 Å", "adatom's_Bader_charge_e": 0.52, "adatom's_Hirshfeld_moment_muB": 0.0, "change_in_the_work_function_eV": -0.16, "atoms_around_the_adatom_A": "Sn 0.00 0.00 0.00; Rh -1.36 -1.36 -1.84; Rh -1.36 1.36 -1.84; Rh 1.36 -1.36 -1.84; Rh 1.36 1.36 -1.84; Rh 0.00 0.00 -3.66"}, "saddle of the hop": {"energy_over_the_lowest_site_eV": 0.753, "place": "a bridge", "nearest_neighbours_A": "2 Rh at 2.56", "height_over_the_clean_slab's_outermost_atom_A": 2.16, "most_displaced_atom_of_the_slab": "Rh, by 0.02 Å", "adatom's_Bader_charge_e": 0.55, "adatom's_Hirshfeld_moment_muB": 0.0, "change_in_the_work_function_eV": -0.25, "adatom's_rough_share_of_the_motion_along_the_path": 0.98, "atoms_around_the_adatom_A": "Sn 0.00 0.00 0.00; Rh -1.36 0.00 -2.16; Rh 1.36 0.00 -2.16; Rh -1.34 -2.68 -2.15; Rh 1.34 2.67 -2.15; Rh -1.34 2.68 -2.15; Rh 1.34 -2.68 -2.15; Rh 0.00 1.35 -3.97; Rh 0.00 -1.34 -3.97"}}, "clean_surface": {"work_function_eV": {"r²SCAN+rVV10": 5.21, "PBEsol": 5.24, "RPBE": 4.9}, "top_layer's_d_band_centre_from_the_Fermi_level_eV": {"r²SCAN+rVV10": {"Rh": -1.83}}}, "free_atom": {"moment_muB": {"r²SCAN+rVV10": 2.0, "PBEsol": 2.0, "RPBE": 2.0}, "has_fractional_occupations_in": ["PBEsol"]}, "notes_on_the_results": {"doubts": ["For the lowest site, saddle of the hop and clean slab, the program warned in r²SCAN+rVV10 that it couldn't rule out a lower magnetic state."]}, "run_times": ["r²SCAN+rVV10 relaxation of a bulk metal in the DFT code (1 atoms): 9 s on 8 vCPUs (AMD EPYC).", "r²SCAN+rVV10 relaxation of a clean slab (80 atoms): 1,579 s on 16 vCPUs (AMD EPYC).", "search for sites and paths on the learned potential PET-MAD-S v1.6.0 (81 atoms): 108 s on 8 vCPUs (Intel Xeon).", "r²SCAN+rVV10 single points that steer the search in the DFT code, 2 runs (81 atoms): 15 to 21 s each on one H100.", "search for sites and paths on the learned potential PET-MAD-S v1.6.0, corrected to the DFT points so far, 2 runs (81 atoms): 201 to 302 s each on 8 vCPUs (AMD EPYC, Intel Xeon).", "r²SCAN+rVV10 points that settle a minimum, and its search for lower states, in the DFT code (81 atoms): 153 s on one H100.", "r²SCAN+rVV10 points that settle a saddle, and its search for lower states, in the DFT code (81 atoms): 145 s on one H100.", "r²SCAN+rVV10 single point of a clean slab, with the search for lower states, in the DFT code (80 atoms): 1,683 s on 16 vCPUs (AMD EPYC).", "r²SCAN+rVV10 states of a free atom in the DFT code (1 atoms): 148 s on 8 vCPUs (AMD EPYC).", "r²SCAN+rVV10 single points for the adatom's vibrations in the DFT code, 2 runs (81 atoms): 23 to 31 s each on one H100.", "PBEsol relaxation of a bulk metal in the DFT code (1 atoms): 8 s on 8 vCPUs (AMD EPYC).", "PBEsol relaxation of a clean slab, 2 runs (80 atoms): 23 to 301 s each on 16 vCPUs (AMD EPYC).", "PBEsol single point of a clean slab, with the search for lower states, in the DFT code (80 atoms): 259 s on 16 vCPUs (AMD EPYC).", "PBEsol states of a free atom in the DFT code (1 atoms): 70 s on 8 vCPUs (AMD EPYC).", "PBEsol points that settle a minimum, and its search for lower states, in the DFT code (81 atoms): 40 s on one H100.", "PBEsol points that settle a saddle, and its search for lower states, in the DFT code (81 atoms): 36 s on one H100.", "RPBE relaxation of a bulk metal in the DFT code (1 atoms): 8 s on 8 vCPUs (AMD EPYC).", "RPBE relaxation of a clean slab, 2 runs (80 atoms): 21 to 274 s each on 16 vCPUs (AMD EPYC).", "RPBE single point of a clean slab, with the search for lower states, in the DFT code (80 atoms): 300 s on 16 vCPUs (AMD EPYC).", "RPBE states of a free atom in the DFT code (1 atoms): 39 s on 8 vCPUs (AMD EPYC).", "RPBE points that settle a minimum, and its search for lower states, in the DFT code (81 atoms): 32 s on one H100.", "RPBE points that settle a saddle, and its search for lower states, in the DFT code (81 atoms): 42 s on one H100."]}